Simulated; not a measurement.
{"formula": "La2CuAg", "space_group": "Amm2", "property": "magnetic ground state among collinear orders", "method": {"name": "r²SCAN", "program": "dft", "known_error": "On metals with no moment on V to Ni or in an f shell in our tests, it told rightly whether a magnet has a net moment or is an antiferromagnet in 4 of 7, gave moments to 7 of 18 that have no magnetic order, and made weak magnets' moments several times too large. Its competing phases and elements may have used any of our builds. Put on one zero, their energies agreed within 0.13 meV per atom in nine of ten, but about one magnetic run in fifty ended in another state."}, "notes": ["The moments are spins alone, and a site's is that within a sphere whose radius is about 0.4 of its atom's shortest bond.", "A label such as La1 counts that element's sites, in the structure's order.", "The polarisation is averaged over about 0.1 eV."], "caution": "Some of these results are doubtful; see the notes after them.", "structure": {"cell": {"a": 4.75, "b": 4.083, "c": 11.141}, "sites": [["La", "2a", 0, 0, 0], ["La", "2b", 0.5, 0, 0.2826], ["Cu", "2a", 0, 0, 0.7103], ["Ag", "2b", 0.5, 0, 0.573]], "relaxed_in": "r²SCAN", "starting_structure": "a calculated one from the Alexandria database"}, "values": {"magnetic_order": "ferromagnetic", "kind_of_order_is_decided_in_this_method": false, "net_moment_μB_per_formula_unit": 0.34, "magnetisation_T": 0.037, "site_moments_μB": {"La1": 0.06, "La2": 0.06}, "spin_polarisation_at_fermi_level_percent": 8, "list_of_orders": [{"order": "parallel spins", "energy_meV_per_magnetic_atom": 0}, {"order": "no moments", "energy_meV_per_magnetic_atom": 6.8}]}, "ground_state": {"method": "r²SCAN", "program": "dft", "energy_above_hull_meV_per_atom": 33}, "notes_on_the_results": {"notes": ["By their coarse meshes of k-points, the list's energies can be several meV off.", "The crystal's relaxation began in space group Pm with 4 atoms in the primitive cell, and ended within 0.03 Å of the higher symmetry of space group Amm2.", "Another structure of this formula, one from OQMD in space group Pmc2_1, lies 16 meV per atom below the crystal.", "The magnetic order is undecided, since a rougher run with opposed spins, which are slight within the atomic spheres, ended near or below parallel spins and wasn't followed up. The values are for the lowest of the other states. DFT often gives a metal weak moments that the real one lacks, so this one's may not be real.", "No state is clearly lower than this one, of those found from seven collinear starts. The list's distances and energies, per La, are from rougher runs with fewer k-points, on the structure relaxed from parallel spins. With the two compared states relaxed and with the full k-points, the best other state lies 5.3 meV per La higher. One rougher run, whose opposed spins are slight within the atomic spheres, ended 1.6 meV per La above parallel spins, and isn't counted among the other states. So parallel spins may lead by less or not at all."]}}